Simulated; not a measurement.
{"material": "HfGe₂ on 3C-SiC(110)", "family": "contacts to silicon carbide", "design": {"semiconductor": "3C-SiC", "face": "(110)", "contact": "HfGe2"}, "name": "HfGe₂ on 3C-SiC(110)", "semiconductor": "3C-SiC", "semiconductor_face": "(110)", "contact": "HfGe2", "contact_structure": "C49", "contact_space_group": "Cmcm", "spin": "none, so any magnetic order is left out", "terminating_element": null, "segregated_element": null, "method": "Periodic cells of alternating semiconductor and contact, each with two interfaces and its own orientation of the contact, which takes the strain. The learned potential PET-MAD chose each cell's endings and arrangement. Our DFT code then relaxed all but the semiconductor's middle in r²SCAN (PAW, 480 eV). A barrier joins r²SCAN's Fermi level to the bulk's HSE06 band edges through the electrostatic potential in that middle, with spin–orbit coupling in the valence edge. It and the interface energy are means of the cell's two interfaces. The interface energy is against the bulk semiconductor and the strained contact, whose strain energy is the learned potential's, at the chemical potentials given, which are in the middle of any range that is left free, and against the pure element for any added atoms. That with no reservoir has each cell at the potentials that favour it least, of those that the two crystals allow. A relaxation has settled once its forces are under 0.12 eV/Å and the next step promises under 0.03 eV, or once they are under 0.35 eV/Å and two steps have gained under 0.03 eV.", "check_against_measurements": {"summary": "This method failed its comparison with measurements on such contacts. Against 8 published barriers of cleanly laid or reacted contacts on bare 6H-SiC, it was 0.39 eV off (root mean square), and 0.18 eV too high on average. Seven more, on oxygen-covered 3C-SiC, were 0.71 eV too low. Over all 15, the difference between two contacts was 0.51 eV off, which is worse than the 0.41 eV of predicting none, and had the right sign in only 12 of 23 pairs that differ by 0.2 eV or more. Most compounds, and interface energies, are unchecked. The calculated gaps are 0.11 to 0.14 eV under the measured ones in Hara's thesis (Kyoto University). So these values are this method's, and aren't known to be a real contact's.", "properties": {}}, "notes": ["with one cell, the barrier is that of the arrangement found, and another search could give a different one", "every interface is clean and at 0 K; the search lets the outer 3 to 4 Å of each crystal mix, which for a reactive metal can take up most or all of the contact, as that may be only 11 Å thick", "the search is short and can miss the lowest arrangement, and the barriers have no image lowering or band bending", "the k-mesh is shifted to leave out the zone's centre, so states at a band's very edge aren't sampled; a negative barrier means that the Fermi level lies in the band, and its size is rough", "VASP supplied the band edges' small steps from the k-mesh to the true extrema, and the spin–orbit shift"], "electron_barrier_eV": 0.69, "hole_barrier_eV": 1.53, "hse06_band_gap_eV": 2.22, "interface_energy_J_per_m2": 1.86, "interface_energy_with_no_reservoir_J_per_m2": 2.33, "values_are": "means over the cells", "cells_without_a_result": 0, "barrier_standard_error_eV": 0.27, "barrier_standard_error_is": "from the 0.27 eV by which such a contact's cells usually scatter", "chemical_potentials_against_the_elements_eV": {"Si": -0.36, "C": -0.36, "Hf": -0.72, "Ge": -0.36}, "cells": [{"contact_face": "(010)", "contact_strains_percent": [1.2, -6.8], "area_angstrom2": 67.0, "formula": "C65Ge29Hf20Si65", "electron_barrier_eV": 0.69, "hole_barrier_eV": 1.53, "interface_energy_J_per_m2": 1.86, "k_mesh": [6, 2, 1], "largest_force_eV_per_angstrom": 0.117, "relaxation_settled": true, "thickest_mixed_layer_angstrom": 0.0, "contact_atoms": 49, "contact_atoms_over_3.6_angstrom_from_the_semiconductors": 30, "structure_from_the_learned_potential": {"lattice_angstrom": [[3.079, 4.354, 0.0], [-9.236, 8.707, 0.0], [2.818, -0.304, 33.462]], "species": ["Ge", "Ge", "Ge", "Ge", "Ge", "Ge", "Ge", "Ge", "Ge", "Hf", "Hf", "Hf", "Hf", "Hf", "C", "C", "C", "C", "Si", "Si", "C", "Si", "Si", "Si", "Si", "Si", "C", "Si", "Si", "C", "Si", "C", "C", "C", "C", "C", "C", "C", "Si", "Si", "C", "Si", "Si", "Si", "Si", "C", "Si", "C", "Si", "C", "Si", "C", "Si", "C", "Si", "C", "Si", "C", "Si", "C", "Si", "C", "Si", "C", "Si", "C", "Si", "C", "Si", "C", "Si", "C", "Si", "C", "Si", "C", "Si", "C", "Si", "C", "Si", "C", "Si", "C", "Si", "C", "Si", "C", "Si", "C", "Si", "C", "Si", "C", "Si", "C", "Si", "C", "Si", "C", "Si", "C", "Si", "C", "Si", "C", "Si", "C", "Si", "C", "Si", "C", "Si", "C", "Si", "C", "Si", "C", "Si", "C", "Si", "C", "Si", "C", "C", "C", "C", "Si", "Si", "Si", "C", "C", "Si", "Si", "Si", "Si", "Si", "Si", "C", "C", "Si", "C", "C", "C", "Hf", "Hf", "Hf", "Ge", "Hf", "Hf", "Ge", "Ge", "Ge", "Ge", "Ge", "Ge", "Ge", "Ge", "Ge", "Hf", "Hf", "Hf", "Hf", "Hf", "Ge", "Ge", "Ge", "Ge", "Ge", "Ge", "Ge", "Ge", "Ge", "Ge", "Hf", "Hf", "Hf", "Hf", "Hf"], "cartesian_positions_angstrom": [[-7.038, 7.252, -14.911], [0.976, 5.555, -14.282], [-7.582, 10.662, -14.289], [-2.773, 4.572, -14.254], [-3.342, 7.847, -14.211], [-3.693, 10.076, -12.904], [-7.325, 8.474, -12.616], [1.115, 3.781, -12.456], [-2.552, 2.835, -12.118], [-1.58, 8.705, -12.202], [-1.2, 5.14, -12.182], [-0.199, 1.5, -11.976], [-4.752, 7.609, -11.914], [-6.098, 10.809, -11.757], [-4.643, 5.523, -10.169], [-7.712, 9.841, -10.044], [-4.761, 9.75, -10.035], [-1.474, 5.477, -10.008], [-3.147, 8.775, -10.008], [-3.042, 4.49, -9.978], [1.645, 5.434, -9.958], [0.087, 4.437, -9.913], [-6.255, 8.67, -9.907], [-9.196, 8.67, -9.875], [-4.625, 6.528, -8.556], [-1.517, 6.567, -8.518], [-3.056, 3.296, -8.512], [-1.509, 2.198, -8.491], [1.532, 2.169, -8.476], [-3.081, 7.63, -8.496], [-4.657, 10.801, -8.474], [0.023, 3.277, -8.454], [-6.209, 7.543, -8.432], [-6.147, 11.924, -8.389], [-4.616, 5.446, -6.979], [-1.529, 5.473, -6.952], [1.546, 5.464, -6.93], [-7.7, 9.786, -6.928], [-3.065, 4.377, -6.946], [-3.076, 8.697, -6.934], [-4.632, 9.752, -6.92], [0.008, 4.38, -6.919], [-6.176, 8.675, -6.908], [-0.004, 0.004, -6.894], [-4.624, 10.868, -5.389], [-6.165, 7.6, -5.379], [-1.534, 6.538, -5.394], [-3.074, 3.28, -5.402], [-4.616, 6.524, -5.405], [-3.076, 7.617, -5.392], [-7.698, 10.884, -5.387], [-6.159, 11.965, -5.376], [-1.537, 2.188, -5.387], [0.003, 3.274, -5.391], [-6.157, 8.708, -3.848], [-4.618, 9.796, -3.848], [-3.079, 4.354, -3.848], [-1.539, 5.442, -3.848], [-3.079, 8.708, -3.848], [-4.618, 5.442, -3.848], [-9.236, 8.708, -3.848], [-7.696, 9.796, -3.848], [0.0, 4.354, -3.848], [1.539, 5.442, -3.848], [-4.618, 10.884, -2.309], [-6.157, 7.619, -2.309], [-1.539, 6.531, -2.309], [-3.079, 3.265, -2.309], [-4.618, 6.531, -2.309], [-3.079, 7.619, -2.309], [-7.696, 10.884, -2.309], [-6.157, 11.973, -2.309], [-1.539, 2.177, -2.309], [0.0, 3.265, -2.309], [-6.157, 8.708, -0.77], [-4.618, 9.796, -0.77], [-3.079, 4.354, -0.77], [-1.539, 5.442, -0.77], [-3.079, 8.708, -0.77], [-4.618, 5.442, -0.77], [-9.236, 8.708, -0.77], [-7.696, 9.796, -0.77], [0.0, 4.354, -0.77], [1.539, 5.442, -0.77], [-4.618, 10.884, 0.77], [-6.157, 7.619, 0.77], [-1.539, 6.531, 0.77], [-3.079, 3.265, 0.77], [-4.618, 6.531, 0.77], [-3.079, 7.619, 0.77], [-7.696, 10.884, 0.77], [-6.157, 11.973, 0.77], [-1.539, 2.177, 0.77], [0.0, 3.265, 0.77], [-6.157, 8.708, 2.309], [-4.618, 9.796, 2.309], [-3.079, 4.354, 2.309], [-1.539, 5.442, 2.309], [-3.079, 8.708, 2.309], [-4.618, 5.442, 2.309], [-9.236, 8.708, 2.309], [-7.696, 9.796, 2.309], [0.0, 4.354, 2.309], [1.539, 5.442, 2.309], [-4.618, 10.884, 3.848], [-6.157, 7.619, 3.848], [-1.539, 6.531, 3.848], [-3.079, 3.265, 3.848], [-4.618, 6.531, 3.848], [-3.079, 7.619, 3.848], [-7.696, 10.884, 3.848], [-6.157, 11.973, 3.848], [-1.539, 2.177, 3.848], [0.0, 3.265, 3.848], [-6.154, 8.698, 5.4], [-4.618, 9.805, 5.429], [-3.076, 4.375, 5.369], [-1.536, 5.456, 5.389], [-3.072, 8.726, 5.394], [-4.613, 5.47, 5.408], [-9.248, 8.686, 5.374], [-7.706, 9.763, 5.387], [-0.0, 4.362, 5.364], [1.54, 5.435, 5.388], [0.01, 3.226, 6.862], [-6.207, 11.903, 6.889], [-3.057, 3.264, 6.889], [-1.545, 2.174, 6.931], [-1.516, 6.546, 6.945], [-7.734, 10.812, 6.944], [-3.058, 7.646, 6.954], [-6.16, 7.631, 6.973], [-4.593, 6.562, 6.986], [-4.623, 10.883, 7.018], [-2.995, 4.413, 8.338], [2.971, 4.325, 8.353], [0.037, 4.329, 8.353], [-3.019, 8.838, 8.416], [-1.446, 5.432, 8.423], [-4.528, 5.454, 8.462], [-6.218, 8.786, 8.478], [-7.835, 9.761, 8.506], [1.517, 5.506, 8.502], [-4.631, 9.852, 8.607], [0.006, 2.104, 10.193], [-0.243, 5.951, 10.436], [-7.927, 7.892, 10.451], [-2.548, 7.29, 10.441], [-4.064, 5.093, 10.676], [-4.639, 8.842, 10.726], [-1.849, 3.788, 11.119], [1.8, 4.223, 11.142], [-6.789, 10.277, 11.341], [-6.022, 6.501, 11.518], [-2.686, 8.749, 12.866], [-2.082, 5.693, 12.839], [-1.378, 2.033, 12.865], [-6.392, 8.29, 13.086], [-6.956, 11.758, 13.39], [-3.478, 3.392, 13.806], [-4.317, 6.778, 13.879], [-4.776, 10.358, 13.858], [-8.498, 9.56, 13.909], [0.034, 4.31, 13.828], [-1.749, 3.812, 15.995], [-2.362, 7.277, 15.967], [-6.08, 6.408, 16.014], [-6.66, 9.962, 16.08], [1.953, 4.727, 16.044], [-0.209, 5.999, 16.037], [-3.918, 5.07, 16.023], [-4.523, 8.613, 16.03], [-8.192, 7.777, 16.106], [0.418, 2.569, 16.102], [-1.448, 2.094, 18.201], [-2.09, 5.501, 18.191], [-2.617, 9.048, 18.236], [-6.418, 8.242, 18.24], [-6.922, 11.72, 18.258]]}, "structure_relaxed_in_r2scan": {"lattice_angstrom": [[3.079, 4.354, 0.0], [-9.236, 8.707, 0.0], [3.001, -0.122, 33.454]], "species": ["Ge", "Ge", "Ge", "Ge", "Ge", "Ge", "Ge", "Ge", "Ge", "Hf", "Hf", "Hf", "Hf", "Hf", "C", "C", "C", "C", "Si", "Si", "C", "Si", "Si", "Si", "Si", "Si", "C", "Si", "Si", "C", "Si", "C", "C", "C", "C", "C", "C", "C", "Si", "Si", "C", "Si", "Si", "Si", "Si", "C", "Si", "C", "Si", "C", "Si", "C", "Si", "C", "Si", "C", "Si", "C", "Si", "C", "Si", "C", "Si", "C", "Si", "C", "Si", "C", "Si", "C", "Si", "C", "Si", "C", "Si", "C", "Si", "C", "Si", "C", "Si", "C", "Si", "C", "Si", "C", "Si", "C", "Si", "C", "Si", "C", "Si", "C", "Si", "C", "Si", "C", "Si", "C", "Si", "C", "Si", "C", "Si", "C", "Si", "C", "Si", "C", "Si", "C", "Si", "C", "Si", "C", "Si", "C", "Si", "C", "Si", "C", "Si", "C", "C", "C", "C", "Si", "Si", "Si", "C", "C", "Si", "Si", "Si", "Si", "Si", "Si", "C", "C", "Si", "C", "C", "C", "Hf", "Hf", "Hf", "Ge", "Hf", "Hf", "Ge", "Ge", "Ge", "Ge", "Ge", "Ge", "Ge", "Ge", "Ge", "Hf", "Hf", "Hf", "Hf", "Hf", "Ge", "Ge", "Ge", "Ge", "Ge", "Ge", "Ge", "Ge", "Ge", "Ge", "Hf", "Hf", "Hf", "Hf", "Hf"], "cartesian_positions_angstrom": [[-7.109, 7.011, -14.613], [0.889, 5.244, -14.446], [-7.674, 10.434, -14.407], [-2.857, 4.455, -14.248], [-3.383, 7.624, -14.188], [-3.724, 9.678, -12.856], [-7.234, 8.525, -12.59], [1.184, 3.591, -12.594], [-2.494, 2.584, -12.537], [-1.59, 8.358, -12.114], [-1.202, 4.902, -12.171], [-0.186, 1.349, -11.957], [-4.885, 7.214, -11.93], [-5.917, 10.816, -11.818], [-4.667, 5.472, -10.203], [-7.698, 9.829, -10.041], [-4.742, 9.855, -9.979], [-1.481, 5.518, -10.076], [-3.232, 8.754, -10.019], [-3.044, 4.479, -10.002], [1.672, 5.396, -9.964], [0.106, 4.437, -9.922], [-6.191, 8.687, -9.938], [-9.161, 8.625, -9.851], [-4.637, 6.51, -8.55], [-1.527, 6.576, -8.532], [-3.052, 3.296, -8.524], [-1.502, 2.188, -8.509], [1.539, 2.166, -8.478], [-3.103, 7.621, -8.497], [-4.643, 10.847, -8.426], [0.02, 3.278, -8.466], [-6.186, 7.572, -8.431], [-6.15, 11.924, -8.351], [-4.622, 5.432, -6.976], [-1.532, 5.475, -6.966], [1.54, 5.471, -6.93], [-7.701, 9.792, -6.921], [-3.065, 4.371, -6.955], [-3.084, 8.689, -6.934], [-4.62, 9.766, -6.9], [0.006, 4.382, -6.93], [-6.165, 8.691, -6.908], [-0.009, 0.014, -6.884], [-4.62, 10.876, -5.379], [-6.162, 7.607, -5.379], [-1.536, 6.538, -5.398], [-3.075, 3.28, -5.404], [-4.619, 6.522, -5.406], [-3.079, 7.612, -5.391], [-7.698, 10.889, -5.385], [-6.158, 11.97, -5.37], [-1.538, 2.19, -5.388], [0.002, 3.28, -5.396], [-6.157, 8.708, -3.848], [-4.618, 9.796, -3.848], [-3.079, 4.354, -3.848], [-1.539, 5.442, -3.848], [-3.079, 8.708, -3.848], [-4.618, 5.442, -3.848], [-9.236, 8.708, -3.848], [-7.696, 9.796, -3.848], [0.0, 4.354, -3.848], [1.539, 5.442, -3.848], [-4.618, 10.884, -2.309], [-6.157, 7.619, -2.309], [-1.539, 6.531, -2.309], [-3.079, 3.265, -2.309], [-4.618, 6.531, -2.309], [-3.079, 7.619, -2.309], [-7.696, 10.884, -2.309], [-6.157, 11.973, -2.309], [-1.539, 2.177, -2.309], [0.0, 3.265, -2.309], [-6.157, 8.708, -0.77], [-4.618, 9.796, -0.77], [-3.079, 4.354, -0.77], [-1.539, 5.442, -0.77], [-3.079, 8.708, -0.77], [-4.618, 5.442, -0.77], [-9.236, 8.708, -0.77], [-7.696, 9.796, -0.77], [0.0, 4.354, -0.77], [1.539, 5.442, -0.77], [-4.618, 10.884, 0.77], [-6.157, 7.619, 0.77], [-1.539, 6.531, 0.77], [-3.079, 3.265, 0.77], [-4.618, 6.531, 0.77], [-3.079, 7.619, 0.77], [-7.696, 10.884, 0.77], [-6.157, 11.973, 0.77], [-1.539, 2.177, 0.77], [0.0, 3.265, 0.77], [-6.157, 8.708, 2.309], [-4.618, 9.796, 2.309], [-3.079, 4.354, 2.309], [-1.539, 5.442, 2.309], [-3.079, 8.708, 2.309], [-4.618, 5.442, 2.309], [-9.236, 8.708, 2.309], [-7.696, 9.796, 2.309], [0.0, 4.354, 2.309], [1.539, 5.442, 2.309], [-4.618, 10.884, 3.848], [-6.157, 7.619, 3.848], [-1.539, 6.531, 3.848], [-3.079, 3.265, 3.848], [-4.618, 6.531, 3.848], [-3.079, 7.619, 3.848], [-7.696, 10.884, 3.848], [-6.157, 11.973, 3.848], [-1.539, 2.177, 3.848], [0.0, 3.265, 3.848], [-6.152, 8.705, 5.398], [-4.615, 9.81, 5.427], [-3.083, 4.374, 5.366], [-1.541, 5.449, 5.391], [-3.066, 8.731, 5.395], [-4.612, 5.478, 5.406], [-9.252, 8.681, 5.379], [-7.706, 9.76, 5.393], [-0.001, 4.356, 5.366], [1.54, 5.43, 5.379], [0.005, 3.22, 6.852], [-6.212, 11.919, 6.909], [-3.065, 3.243, 6.862], [-1.547, 2.172, 6.916], [-1.519, 6.529, 6.954], [-7.738, 10.813, 6.95], [-3.046, 7.657, 6.958], [-6.154, 7.645, 6.969], [-4.582, 6.577, 6.983], [-4.623, 10.901, 7.006], [-2.997, 4.369, 8.31], [2.926, 4.346, 8.393], [0.056, 4.29, 8.378], [-2.976, 8.862, 8.412], [-1.453, 5.401, 8.448], [-4.495, 5.467, 8.446], [-6.204, 8.797, 8.477], [-7.836, 9.758, 8.571], [1.49, 5.536, 8.484], [-4.611, 9.877, 8.62], [0.442, 2.341, 10.33], [-0.087, 6.013, 10.377], [-7.945, 7.774, 10.407], [-2.372, 7.332, 10.512], [-3.86, 5.128, 10.648], [-4.513, 8.763, 10.673], [-1.644, 3.803, 11.26], [2.044, 4.53, 11.191], [-6.628, 10.026, 11.424], [-5.923, 6.473, 11.399], [-2.575, 8.808, 12.848], [-1.952, 5.659, 12.902], [-1.298, 2.022, 12.983], [-6.274, 8.182, 13.117], [-6.872, 11.697, 13.208], [-3.406, 3.38, 13.822], [-4.167, 6.76, 13.855], [-4.685, 10.305, 13.845], [-8.41, 9.489, 13.875], [0.145, 4.259, 13.83], [-1.65, 3.783, 16.006], [-2.254, 7.248, 16.005], [-5.951, 6.384, 16.016], [-6.557, 9.914, 16.047], [2.046, 4.67, 16.039], [-0.099, 5.973, 16.036], [-3.805, 5.071, 16.04], [-4.409, 8.567, 16.034], [-8.1, 7.713, 16.061], [0.514, 2.509, 16.065], [-1.316, 2.088, 18.201], [-2.003, 5.477, 18.2], [-2.511, 8.988, 18.248], [-6.28, 8.168, 18.211], [-6.867, 11.668, 18.256]]}}], "notes_on_the_results": {"notes": ["the search could add or remove atoms at the chemical potentials given, as if from a reservoir, and the interface energy includes what that gained; had the two crystals been their only source, with pure elements left over, the same cells would give 2.33 J/m², or less if those elements reacted in turn"]}, "run_times": ["structure search with the learned potential PET-MAD (179 atoms): 832 s on 16 vCPUs (Intel Xeon).", "r²SCAN relaxation in our DFT code (179 atoms): 929 s on 16 vCPUs (Intel Xeon).", "r²SCAN single point in our DFT code (179 atoms): 1,033 s on 16 vCPUs (Intel Xeon)."]}